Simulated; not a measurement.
{"formula": "Na2S", "space_group": "Fm-3m", "property": "relaxed structure and ground state", "method": {"name": "vdW-DF3-opt2", "program": "VASP 6.6.1", "in_general": "The crystal is relaxed with density functional theory in VASP, a plane-wave PAW code, using vdW-DF3-opt2, a nonlocal van der Waals functional, with spin. DFT starts from a learned potential's guess (PET-MAD or PET-OMat) where that lies near the starting structure, and from the starting structure too where the guess goes far. A few collinear magnetic orders are tried wherever a moment survives, and the relaxation keeps the starting symmetry unless such an order lowers it. All this is at 0 K, for perfectly ordered crystals, without zero-point energy, spin–orbit coupling or a Hubbard U. VASP gives the energies, forces and stresses, and our own optimiser moves the atoms and the cell, with the stress corrected for the finite cutoff."}, "structure": {"cell": {"a": 6.498}, "sites": [["Na", "8c", 0.25, 0.25, 0.25], ["S", "4a", 0, 0, 0]], "relaxed_in": "vdW-DF3-opt2", "starting_structure": "a measured one from the Crystallography Open Database", "before_relaxation": {"space_group": "Fm-3m", "cell": {"a": 6.547}, "sites": [["Na", "8c", 0.25, 0.25, 0.25], ["S", "4a", 0, 0, 0]]}}, "values": {"volume_Å3_per_atom": 22.86, "density_g_per_cm3": 1.89, "formation_energy_eV_per_atom": -1.139, "band_gap_eV": 2.43, "least_direct_gap_eV": 2.43, "magnetic_order": "none"}, "measured": ["Measured at an unlisted temperature: a = 6.547 Å (Bonneau et al., Inorganic Chemistry 31, 2127, 1992; COD 4344366). The relaxed volume is 2.2% smaller."], "notes_on_the_results": {"notes": ["Relaxed Na₂S: space group Fm-3m, 3 atoms in the primitive cell, 22.86 Å³ per atom, 1.89 g/cm³", "Neighbours: Na has 4 S at 2.81 Å [NaS₄ tetrahedron]. S has 8 Na at 2.81 Å [SNa₈ cube]. The shortest Na–Na distance is 3.25 Å.", "Formation energy: −1.139 eV per atom, from bcc Na (space group Im-3m) and orthorhombic S₈ (space group Fddd).", "Magnetism: no moments survive from a start with parallel spins.", "Band gap (vdW-DF3-opt2): 2.43 eV, direct, at Γ."]}, "run_times": {"this_calculation": ["VASP, vdW-DF3-opt2 single point, 2 runs (3 atoms): 8 s (4×4×4 k-mesh, spin-polarised, light settings) and 15 s (7×7×7 k-mesh) on 16 vCPUs.", "The learned potential PET-OMat, finite-difference Hessian to precondition DFT's relaxation (3 atoms): 13 s on 4 vCPUs (AMD EPYC).", "VASP, vdW-DF3-opt2 relaxation (3 atoms, 4×4×4 k-mesh, 2 steps): 17 s on 16 vCPUs (AMD EPYC).", "VASP, vdW-DF3-opt2 single point with band energies (3 atoms, 5×5×5 k-mesh, bands at 56 k-points): 15 s on 16 vCPUs (AMD EPYC).", "Together these used 16 vCPU-minutes."]}}